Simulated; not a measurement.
{"formula": "WB2", "space_group": "P6_3/mmc", "property": "orbital make-up of the electronic states", "method": {"name": "r²SCAN, with Löwdin's projections of the states", "program": "our DFT code", "known_error": "In our tests on 61 crystals, our DFT code and VASP agreed within 0.05 eV on a centre and 1 point on a share nine times in ten, but another choice of orbitals often changes a share by 10 to 60% of itself, and typically moves a centre by 0.1 eV, or by 0.3 for an early metal's d and 0.7 for a metal's p."}, "notes": ["Our DFT code projects the states on free atoms' orbitals, made orthogonal by Löwdin's method, and our own script averages over energy, so counts and shares are approximate.", "A shell's centre is the mean energy of the middle 80% of its filled states, over all its element's atoms, and its marks are the means around their 10% and 90% points. Its count includes its share of the bonds, so a formally empty shell has one too.", "Energies are from the Fermi level, and states are counted down to −17 eV. A shell may have gaps between its marks, so its centre is a mean and needn't be a level. Weight in a distant band can pull a mark far out, and the centre too.", "Densities of states are of both spins, and are converged to about 5%, except beside narrow peaks and in dips. Those at the Fermi level are averaged over about 0.1 eV, so beside a steep edge they take in its tail.", "The rest of the states lies in shells that aren't named, such as most elements' outer s, or in no orbital, as between the atoms. Most metals' empty p shells aren't projected on, so their neighbours' counts and shares take in part of that weight.", "These states are calculated without spin–orbit coupling, which would split W 5d.", "The remaining notes are on the crystal's structure and ground state.", "A crystal with this formula and space group has been made, but this one began from another, predicted structure, and needn't have the same arrangement of atoms."], "structure": {"cell": {"a": 2.924, "c": 7.721}, "sites": [["W", "2c", "1/3", "2/3", 0.25], ["B", "4f", "1/3", "2/3", 0.5406]], "relaxed_in": "r²SCAN", "starting_structure": "a calculated one from the Open Quantum Materials Database"}, "values": {"filled_shells": {"W 5d": {"electrons_per_atom": 4.7, "centre_eV": -3.18, "lower_mark_eV": -7.2, "upper_mark_eV": -1.0}, "B 2p": {"electrons_per_atom": 2.5, "centre_eV": -4.24, "lower_mark_eV": -9.2, "upper_mark_eV": -1.2}}, "states_at_the_fermi_level_per_eV_per_atom": 0.11, "mean_states_per_eV_per_atom_in_ranges_from_the_fermi_level": {"−1.5 to 0 eV": 0.45, "−0.3 to 0 eV": 0.11, "0 to 0.3 eV": 0.095, "0 to 1.5 eV": 0.21}, "shares_at_the_fermi_level_percent": {"W 5d": 76, "B 2p": 21, "the rest": 3}, "states_at_the_fermi_level_per_eV_per_atom_of_its_element": {"W 5d": 0.24, "B 2p": 0.034}}, "ground_state": {"method": "r²SCAN", "program": "our DFT code", "energy_above_hull_meV_per_atom": 0, "magnetic_order": "none"}, "notes_on_the_results": {"notes": ["Within 1.5 eV of the Fermi level the density of states, per eV and atom and averaged over about 0.1 eV, is highest (0.92) at −1.25 eV. It stays above half of that from −1.88 to −0.78 eV. Within 1.5 eV of the Fermi level it is lowest (0.088) at +0.10 eV."]}, "run_times": {"this_property": ["Our DFT code, r²SCAN single point with density of states (6 atoms, 980 k-points, 6,084-point k-mesh for the density of states): 10 s on 4 vCPUs (AMD EPYC)."]}}